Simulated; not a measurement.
{"material": "amorphous Ti₃₃Pb₂₈Nb₂₀Si₁₉ oxide", "nominal_atomic_percent": {"Nb": 7.09, "O": 64.54, "Pb": 9.93, "Si": 6.74, "Ti": 11.7}, "how_its_cells_were_made": "The learned potential PET-MAD-S 1.6 cooled 6 melts of about 100 atoms (starting temperature 3500 to 4100 K) at 77 to 90 K/ps, with its pressure corrected to DFT's, to 45% of their starting temperature, and then to 300 K in a few ps. VASP, in r²SCAN+rVV10 without spin, then relaxed each glass's atoms and volume at 0 K. Springs kept the hot anions from pairing. So fast a quench leaves more disorder than a real glass has, and the composition may really crystallise or unmix.", "cell": "Number 3 of 6. One cell's values scatter about the glass's.", "atoms_in_the_cell": {"Nb": 8, "O": 66, "Pb": 10, "Si": 7, "Ti": 11}, "structure": {"method": "A learned potential's quench, last relaxed in r²SCAN+rVV10 by our DFT code.", "cubic_cell_side_angstrom": 11.463, "positions_angstrom": {"Nb": [[4.42, 7.08, 1.7], [6.5, 7.92, 7.39], [3.21, 0.7, 1.4], [1.31, 9.03, 1.14], [7.47, 2.57, 8.45], [8.85, 10.6, 8.26], [2.2, 3.75, 1.45], [7.76, 6.91, 4.62]], "O": [[1.57, 6.74, 4.27], [4.69, 7.17, 6.84], [5.9, 2.27, 9.38], [6.7, 4.36, 0.23], [9.61, 0.13, 3.43], [3.4, 3.68, 3.1], [0.23, 4.43, 4.84], [0.54, 2.33, 9.13], [7.5, 0.43, 8.66], [9.16, 5.32, 4.67], [3.05, 8.99, 11.38], [6.52, 6.92, 8.88], [2.5, 9.69, 8.79], [6.88, 10.62, 2.53], [1.79, 10.91, 1.63], [9.08, 4.7, 1.79], [9.22, 8.42, 4.38], [7.58, 6.61, 11.2], [8.82, 11.3, 0.74], [8.09, 6.86, 6.61], [2.27, 2.75, 5.35], [7.06, 1.43, 4.08], [1.25, 4.59, 7.09], [11.36, 9.18, 2.52], [0.74, 4.67, 2.26], [0.67, 7.32, 0.75], [10.78, 6.58, 2.86], [3.58, 4.98, 5.41], [0.84, 0.03, 7.54], [11.32, 2.32, 6.28], [8.07, 6.98, 2.71], [4.8, 6.81, 11.36], [5.17, 8.83, 1.89], [2.89, 5.78, 1.56], [3.74, 0.71, 3.11], [3.82, 2.56, 0.69], [2.11, 7.38, 7.16], [10.21, 2.82, 0.22], [10.56, 0.02, 9.35], [8.91, 9.69, 10.01], [10.3, 2.92, 2.96], [6.81, 9.73, 0.03], [9.12, 8.73, 1.02], [9.65, 0.18, 6.97], [5.18, 9.26, 8.0], [7.04, 2.52, 6.6], [5.57, 0.38, 6.03], [1.5, 2.04, 1.72], [8.09, 2.18, 1.71], [4.62, 4.83, 9.7], [4.95, 2.75, 5.01], [2.52, 8.15, 2.26], [0.88, 9.92, 10.68], [2.92, 0.2, 10.68], [4.88, 11.3, 0.91], [6.38, 8.07, 5.21], [11.1, 6.87, 6.25], [4.26, 7.17, 3.76], [1.88, 4.17, 11.09], [10.64, 9.25, 7.88], [9.38, 2.46, 8.61], [7.45, 4.41, 8.96], [6.44, 5.52, 4.68], [7.74, 9.41, 7.35], [5.78, 5.83, 2.1], [3.21, 9.69, 5.97]], "Pb": [[11.09, 4.08, 10.02], [5.19, 0.06, 8.31], [3.58, 2.75, 9.75], [11.07, 9.1, 5.61], [2.95, 6.3, 10.18], [5.73, 3.2, 2.05], [10.93, 0.57, 0.12], [0.1, 1.12, 3.85], [9.6, 5.3, 6.96], [4.8, 10.29, 4.4]], "Si": [[9.39, 3.11, 1.58], [0.93, 3.47, 5.97], [3.57, 3.52, 4.71], [5.92, 10.13, 1.3], [2.54, 10.13, 10.37], [6.19, 1.75, 5.41], [8.44, 9.85, 0.07]], "Ti": [[0.4, 10.25, 8.7], [4.85, 6.34, 5.13], [8.1, 0.55, 2.7], [7.52, 5.79, 1.23], [10.99, 1.42, 7.95], [1.3, 6.23, 6.03], [1.31, 6.54, 2.47], [6.33, 5.4, 10.13], [9.79, 8.18, 2.62], [10.45, 4.83, 3.48], [3.44, 8.68, 7.32]]}}, "density": {"method": "The volume that VASP's r²SCAN+rVV10 gave after the learned potential's quench.", "known_error": "It was 4% from the measured density (root mean square) in 45 oxide glasses and dense films.", "g_per_cm3": 5.06}, "thermal_conductivity": {"method": "Calculated by the harmonic theory of Allen and Feldman, in r²SCAN+rVV10 without spin, by our plane-wave PAW DFT code. That relaxed the cell's atoms again at its volume, to 0.003 eV/Å, and found its force constants by perturbation theory, at 500 eV and Γ. They were interpolated to 4×4×4 wavevectors, with the long-ranged forces of the Born charges. A mode's diffusivity sums its couplings to the others by the heat flux, and we gave that sum's delta function a Gaussian's standard deviation of 1.1 meV, which is four spacings of the lower half of the modes. The modes have Bose–Einstein statistics, and the structure is frozen at every temperature. Anharmonicity, the long free paths of sound waves, any electrons' heat and a film's interfaces are left out.", "known_error": "It usually reads low, and it failed its check on films. For about 55 bulk oxide glasses at room temperature, it gave a median 0.8 of the measured value, and 0.65 to 1.1 for eight in ten. About a quarter of those were measured as diffusivities, which we multiplied by our own heat capacities. For 19 oxide and nitride films the median was 0.8 too, but that range was 0.5 to 1.6, and it predicted the changes between one laboratory's films no better than assuming none. In–Zn and In–Ga–Zn oxides read 0.45 to 0.75, and no oxide of Hf or Zr could be checked. Other temperatures are nearly unchecked, and the cold values can be much lower still, as Si₃N₄'s was at 100 K.", "cautions": ["Some of these results are doubtful; see the notes after them."], "at_300_k_w_per_m_k": 0.678, "along_x_y_and_z_at_300_k_w_per_m_k": [0.714, 0.683, 0.636], "by_temperature_w_per_m_k": {"100 K": 0.346, "150 K": 0.472, "200 K": 0.563, "250 K": 0.629, "300 K": 0.678, "400 K": 0.74, "500 K": 0.776, "600 K": 0.798}, "notes_on_the_results": {"cautions": ["In this cell, some interpolated modes away from Γ are imaginary, and are left out."]}}, "dielectric_response": {"method": "Perturbation theory in r²SCAN+rVV10 by our DFT code, on a shifted 2×2×2 mesh, with the ions' part from the harmonic modes at Γ. One soft mode can dominate that part in a cell.", "known_error": "These weren't themselves checked against measurements. In 356 oxide cells both constants were a median 2% above those of a method in VASP, whose static constant erred by about 25% against measured oxides. That one was 1.6 to 1.8 times too high for five of nine films with much La or Zr, and only 0.4 to 0.6 of the four highest measured constants, those of Nb₂O₅, SrTa₂O₆, LaLuO₃ and a bismuth borate.", "electronic_dielectric_constant": 4.24, "static_dielectric_constant": 27.5, "mean_born_charges_e": {"Nb": 6.03, "O": -2.36, "Pb": 3.07, "Si": 3.68, "Ti": 4.62}}, "run_times": ["r²SCAN+rVV10 relaxation, perturbation theory with a field and Allen–Feldman sums in our DFT code (102 atoms): 763 s on 16 vCPUs (AMD EPYC)."]}